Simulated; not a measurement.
{"formula": "C20H28N2O4", "space_group": "P-1", "property": "effective masses", "method": {"name": "r²SCAN+rVV10 without spin–orbit coupling or phonons, as the bare bands' conductivity masses, averaged over each edge's carriers at 300 K", "program": "The DFT code and BoltzTraP2 26.3.1"}, "notes": ["A carrier's mass is the harmonic mean over directions.", "The distance to the next band is the least at one k-point, among the states within 0.1 eV of the edge.", "A density-of-states mass gives the effective density of states at 300 K, and can lie under the conductivity mass where a band isn't parabolic.", "Coordinates of k are in the reciprocal axes of the conventional cell.", "The remaining notes are on the crystal's structure and ground state.", "In a crystal of molecules, the gap in r²SCAN+rVV10 was typically 35 to 45% narrower than by G₀W₀ in our tests."], "caution": "Some of these results are doubtful; see the notes after them.", "values": {"electron_mass_mₑ": 2.3, "electron_masses_by_direction_mₑ": {"at 4° from b": 0.92, "at 5° from the normal to the bc plane": 5.7, "at 2° from the normal to the ab plane": 18}, "electron_density_of_states_mass_mₑ": 2.5, "effective_density_of_conduction_states_at_300_K_per_cm3": 1e+20, "conduction_bottom_at": "zone-boundary point k = (0, 0.5, −0.5)", "distance_to_the_next_conduction_band_eV": 0.1, "hole_mass_mₑ": 3.7, "hole_masses_by_direction_mₑ": {"at 3° from b": 1.7, "at 3° from the normal to the bc plane": 5.2, "normal to the ab plane": 41}, "hole_density_of_states_mass_mₑ": 3.3, "effective_density_of_valence_states_at_300_K_per_cm3": 1.5e+20, "valence_top_at": "zone-boundary point k = (0.5, −0.5, 0.5)", "distance_to_the_next_valence_band_eV": 0.3}, "structure": {"cell": {"a": 4.871, "b": 5.645, "c": 16.38, "alpha": 94.31, "beta": 88.6, "gamma": 96.63}, "sites": [["C", "2i", 0.0105, 0.2015, 0.2121], ["C", "2i", 0.0582, 0.409, 0.1761], ["C", "2i", 0.0854, 0.5864, 0.578], ["C", "2i", 0.0935, 0.2936, 0.4644], ["C", "2i", 0.0904, 0.2974, 0.9112], ["C", "2i", 0.1403, 0.5021, 0.8739], ["C", "2i", 0.1813, 0.378, 0.5428], ["C", "2i", 0.2093, 0.1085, 0.2648], ["C", "2i", 0.2884, 0.1991, 0.9633], ["C", "2i", 0.3845, 0.2466, 0.5838], ["H", "2i", 0.1102, 0.8072, 0.0974], ["H", "2i", 0.1518, 0.6591, 0.6383], ["H", "2i", 0.1876, 0.9059, 0.7955], ["H", "2i", 0.1667, 0.1328, 0.4352], ["H", "2i", 0.318, 0.0154, 0.9416], ["H", "2i", 0.2557, 0.5181, 0.185], ["H", "2i", 0.2096, 0.234, 0.7002], ["H", "2i", 0.3407, 0.6088, 0.8805], ["H", "2i", 0.2093, 0.191, 0.0264], ["H", "2i", 0.4537, 0.4772, 0.691], ["H", "2i", 0.3325, 0.0538, 0.5721], ["H", "2i", 0.4073, 0.7078, 0.441], ["H", "2i", 0.4404, 0.7942, 0.3069], ["H", "2i", 0.4893, 0.3071, 0.9646], ["O", "2i", 0.1371, 0.9011, 0.29], ["O", "2i", 0.4361, 0.2283, 0.2828], ["N", "2i", 0.3984, 0.2964, 0.6737]], "relaxed_in": "r²SCAN+rVV10", "starting_structure": "a measured one from the Crystallography Open Database"}, "ground_state": {"method": "r²SCAN+rVV10", "program": "dft", "energy_above_hull_meV_per_atom": 140, "magnetic_order": "none"}, "notes_on_the_results": {"notes": ["The remaining notes are on the crystal's structure and ground state.", "Its volume ends 7% smaller than in the measured structure from which it began. The calculation leaves out thermal and zero-point expansion."], "on_the_method": {"known_error": "We have no test on crystals of molecules or on bands as narrow as its holes', whose masses depend strongly on the functional, and whose real carriers often hop as small polarons."}}, "run_times": {"this_property": ["r²SCAN+rVV10 single point with band energies, 5 runs (54 atoms, 24 k-points): from 13 s (bands at 68 k-points) to 29 s (bands at 320 k-points) on 16 vCPUs (AMD EPYC), summing to 1.8 min.", "BoltzTraP2, band interpolation and Boltzmann transport (54 atoms, 4 bands, 484 irreducible k-points): 6 s on 4 vCPUs (AMD EPYC).", "Together these used 29 vCPU-minutes."]}}